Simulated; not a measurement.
{"formula": "Mg6Pd3Ag", "space_group": "P2_1/m", "property": "orbital make-up of the electronic states", "method": {"name": "r²SCAN, with Löwdin's projections of the states", "program": "our DFT code", "known_error": "In our tests on 61 crystals, our DFT code and VASP agreed within 0.05 eV on a centre and 1 point on a share nine times in ten, but another choice of orbitals often changes a share by 10 to 60% of itself, and typically moves a centre by 0.1 eV, or by 0.3 for an early metal's d and 0.7 for a metal's p."}, "notes": ["Our DFT code projects the states on free atoms' orbitals, made orthogonal by Löwdin's method, and our own script averages over energy, so counts and shares are approximate.", "A shell's centre is the mean energy of the middle 80% of its filled states, over all its element's atoms, and its marks are the means around their 10% and 90% points. Its count includes its share of the bonds, so a formally empty shell has one too.", "Energies are from the Fermi level, and states are counted down to −12 eV. A shell may have gaps between its marks, so its centre is a mean and needn't be a level. Weight in a distant band can pull a mark far out, and the centre too.", "Densities of states are of both spins, and are converged to about 5%, except beside narrow peaks and in dips. Those at the Fermi level are averaged over about 0.1 eV, so beside a steep edge they take in its tail."], "caution": "Some of these results are doubtful; see the notes after them.", "structure": {"cell": {"a": 8.033, "b": 4.552, "c": 9.704, "beta": 104.62}, "sites": [["Mg", "2e", 0.0344, 0.25, 0.4059], ["Mg", "2e", 0.236, 0.25, 0.9845], ["Mg", "2e", 0.3441, 0.25, 0.2994], ["Mg", "2e", 0.4287, 0.25, 0.6007], ["Mg", "2e", 0.6741, 0.25, 0.2087], ["Mg", "2e", 0.8712, 0.25, 0.8109], ["Pd", "2e", 0.1437, 0.25, 0.6966], ["Pd", "2e", 0.7409, 0.25, 0.5144], ["Pd", "2e", 0.9598, 0.25, 0.1061], ["Ag", "2e", 0.5527, 0.25, 0.8994]], "relaxed_in": "r²SCAN", "starting_structure": "a calculated one from the Alexandria database"}, "values": {"filled_shells": {"Pd 4d": {"electrons_per_atom": 9.7, "centre_eV": -3.15, "lower_mark_eV": -4.2, "upper_mark_eV": -2.2}, "Ag 4d": {"electrons_per_atom": 9.9, "centre_eV": -5.33, "lower_mark_eV": -5.8, "upper_mark_eV": -4.5}}, "states_at_the_fermi_level_per_eV_per_atom": 0.32, "mean_states_per_eV_per_atom_in_ranges_from_the_fermi_level": {"−1.5 to 0 eV": 0.34, "−0.3 to 0 eV": 0.33, "0 to 0.3 eV": 0.32, "0 to 1.5 eV": 0.28}, "shares_at_the_fermi_level_percent": {"Pd 4d": 14, "Ag 4d": 1, "the rest": 85}, "states_at_the_fermi_level_per_eV_per_atom_of_its_element": {"Pd 4d": 0.15, "Ag 4d": 0.03}}, "ground_state": {"method": "r²SCAN", "program": "our DFT code", "energy_above_hull_meV_per_atom": 22, "magnetic_order": "none"}, "notes_on_the_results": {"notes": ["Within 1.5 eV of the Fermi level the density of states, per eV and atom and averaged over about 0.1 eV, is highest (0.37) at −0.45 eV. Within 1.5 eV of the Fermi level it is lowest (0.23) at the upper end of that range.", "The rest of the states lies in shells that aren't named, such as most elements' outer s, or in no orbital, as between the atoms. At the Fermi level it is so large that the named shells are a poor description. Most metals' empty p shells aren't projected on, so their neighbours' counts and shares take in part of that weight."]}, "run_times": {"this_property": ["Our DFT code, r²SCAN single point with density of states (20 atoms, 160 k-points, 945-point k-mesh for the density of states): 2.1 min on 16 vCPUs (Intel Xeon)."]}}